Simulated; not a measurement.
{"series": "Core levels of the products of the adsorption of oxidants on Si(100)-(2×1), with one NH₂ and one H on each dimer, and every NH₂ on the same side of the row", "what_changes": "the oxidant", "about": "These values are gathered from the members' own records, and the series may have further members that aren't given here. A pair of members is compared in the methods that have both. The methods disagree on it if two put it in opposite orders, each by more than any stated margin, and it's otherwise too close to tell if one is within that margin. Signs are counted likewise. A percentage is null where the mean size is within the margin. Agreement between methods doesn't show that they're right.", "quantities": [{"quantity": "O 1s binding energy from the clean face's vacuum level, in eV", "methods_and_checks": ["Plane-wave PAW DFT in VASP 6.6.1, as the difference of total energies with and without a core hole, corrected on a surface for the hole's periodic images. Each functional takes the same structure, which r²SCAN+rVV10 in our DFT code relaxed, mostly from a learned potential's proposal. Each element's binding energies are tied to one measured line, so the functionals' agreement on their size shows little, and it's their changes between members that test them. The runs have a frozen core, and on our test molecules r²SCAN's 2p shifts of Al, Si, P and S were on average 6 to 7% larger than all-electron PySCF's, by up to 0.6 eV, and some metals' were off by as large a share or more. A small shift whose initial- and final-state parts nearly cancel can be off by a larger one. A member with unlike atoms of an element gives the sort that its note names. Unless the quantity names an element, that atom can be of another element from one member to the next, as the one that binds comes first. Outside metals each face has its own zero, its vacuum level, so a change of binding energy between faces includes that of their potentials, and spectra wouldn't show it as it stands. Members can differ in their site and coverage, and their own records have the known errors."], "members": [{"member": "H2O2", "note": "1s of O, bonded to 2 Si of the surface", "r²SCAN": 535.52, "HSE06": 535.47, "PBEsol": 535.55}, {"member": "N2O", "note": "1s of O, bonded to 2 Si of the surface", "r²SCAN": 535.39, "HSE06": 535.34, "PBEsol": 535.42}, {"member": "CO2", "note": "1s of O in CO2, bonded to C, and to Si of the surface", "r²SCAN": 536.26, "HSE06": 536.22, "PBEsol": 536.28}], "agreement": {"margin": 0.1, "all methods": {"on_each_member's_sign": {"agree": 3, "disagree": 0}, "on_each_pair's_order": {"agree": 3, "disagree": 0}}, "HSE06 against r²SCAN": {"on_each_member's_sign": {"agree": 3, "disagree": 0}, "on_each_pair's_order": {"agree": 3, "disagree": 0}, "mean_difference": -0.0467, "mean_absolute_difference_as_percent_of_the_mean_size": 0.0, "mean_absolute_difference_in_changes_between_members_as_percent_of_their_mean_size": 1.1}, "PBEsol against r²SCAN": {"on_each_member's_sign": {"agree": 3, "disagree": 0}, "on_each_pair's_order": {"agree": 3, "disagree": 0}, "mean_difference": 0.0267, "mean_absolute_difference_as_percent_of_the_mean_size": 0.0, "mean_absolute_difference_in_changes_between_members_as_percent_of_their_mean_size": 1.1}}}, {"quantity": "shift of the named atom's line from the free molecule's, in eV", "methods_and_checks": ["Plane-wave PAW DFT in VASP 6.6.1, as the difference of total energies with and without a core hole, corrected on a surface for the hole's periodic images. Each functional takes the same structure, which r²SCAN+rVV10 in our DFT code relaxed, mostly from a learned potential's proposal. Each element's binding energies are tied to one measured line, so the functionals' agreement on their size shows little, and it's their changes between members that test them. The runs have a frozen core, and on our test molecules r²SCAN's 2p shifts of Al, Si, P and S were on average 6 to 7% larger than all-electron PySCF's, by up to 0.6 eV, and some metals' were off by as large a share or more. A small shift whose initial- and final-state parts nearly cancel can be off by a larger one. A member with unlike atoms of an element gives the sort that its note names. Unless the quantity names an element, that atom can be of another element from one member to the next, as the one that binds comes first. Outside metals each face has its own zero, its vacuum level, so a change of binding energy between faces includes that of their potentials, and spectra wouldn't show it as it stands. Members can differ in their site and coverage, and their own records have the known errors."], "members": [{"member": "H2O2", "note": "1s of O, bonded to 2 Si of the surface; counted from free H2O2's O bonded to H and O", "r²SCAN": -5.35, "HSE06": -5.43, "PBEsol": -5.42}, {"member": "N2O", "note": "1s of O, bonded to 2 Si of the surface; counted from free N2O's O bonded to N", "r²SCAN": -6.41, "HSE06": -6.35, "PBEsol": -6.4}, {"member": "CO2", "note": "1s of O in CO2, bonded to C, and to Si of the surface; counted from free CO2's O bonded to C", "r²SCAN": -5.19, "HSE06": -5.21, "PBEsol": -5.15}], "agreement": {"margin": 0.1, "all methods": {"on_each_member's_sign": {"agree": 3, "disagree": 0}, "on_each_pair's_order": {"agree": 3, "disagree": 0}}, "HSE06 against r²SCAN": {"on_each_member's_sign": {"agree": 3, "disagree": 0}, "on_each_pair's_order": {"agree": 3, "disagree": 0}, "mean_difference": -0.0133, "mean_absolute_difference_as_percent_of_the_mean_size": 0.9, "mean_absolute_difference_in_changes_between_members_as_percent_of_their_mean_size": 11.5}, "PBEsol against r²SCAN": {"on_each_member's_sign": {"agree": 3, "disagree": 0}, "on_each_pair's_order": {"agree": 3, "disagree": 0}, "mean_difference": -0.00667, "mean_absolute_difference_as_percent_of_the_mean_size": 0.7, "mean_absolute_difference_in_changes_between_members_as_percent_of_their_mean_size": 9.0}}}, {"quantity": "shift from the substrate's own line, of a surface atom that the species has changed, in eV", "methods_and_checks": ["Plane-wave PAW DFT in VASP 6.6.1, as the difference of total energies with and without a core hole, corrected on a surface for the hole's periodic images. Each functional takes the same structure, which r²SCAN+rVV10 in our DFT code relaxed, mostly from a learned potential's proposal. Each element's binding energies are tied to one measured line, so the functionals' agreement on their size shows little, and it's their changes between members that test them. The runs have a frozen core, and on our test molecules r²SCAN's 2p shifts of Al, Si, P and S were on average 6 to 7% larger than all-electron PySCF's, by up to 0.6 eV, and some metals' were off by as large a share or more. A small shift whose initial- and final-state parts nearly cancel can be off by a larger one. A member with unlike atoms of an element gives the sort that its note names. Unless the quantity names an element, that atom can be of another element from one member to the next, as the one that binds comes first. Outside metals each face has its own zero, its vacuum level, so a change of binding energy between faces includes that of their potentials, and spectra wouldn't show it as it stands. Members can differ in their site and coverage, and their own records have the known errors."], "members": [{"member": "H2O2", "note": "2p3/2 of surface Si bonded to H and 2 Si, and to O of the species", "r²SCAN": 1.32, "HSE06": 1.28, "PBEsol": 1.16}, {"member": "N2O", "note": "2p3/2 of surface Si bonded to N and 2 Si, and to O of the species", "r²SCAN": 1.45, "HSE06": 1.4, "PBEsol": 1.27}, {"member": "CO2", "note": "2p3/2 of surface Si bonded to N and 2 Si, and to O of the species", "r²SCAN": 1.55, "HSE06": 1.53, "PBEsol": 1.37}], "agreement": {"margin": 0.1, "all methods": {"on_each_member's_sign": {"agree": 3, "disagree": 0}, "on_each_pair's_order": {"agree": 2, "disagree": 0, "too_close_to_tell": 1}}, "HSE06 against r²SCAN": {"on_each_member's_sign": {"agree": 3, "disagree": 0}, "on_each_pair's_order": {"agree": 2, "disagree": 0, "too_close_to_tell": 1}, "mean_difference": -0.0367, "mean_absolute_difference_as_percent_of_the_mean_size": 2.5, "mean_absolute_difference_in_changes_between_members_as_percent_of_their_mean_size": 13.0}, "PBEsol against r²SCAN": {"on_each_member's_sign": {"agree": 3, "disagree": 0}, "on_each_pair's_order": {"agree": 2, "disagree": 0, "too_close_to_tell": 1}, "mean_difference": -0.173, "mean_absolute_difference_as_percent_of_the_mean_size": 12.0, "mean_absolute_difference_in_changes_between_members_as_percent_of_their_mean_size": 8.7}}}]}